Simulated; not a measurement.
{"material": "amorphous Al₁O₀.₆N₀.₆ on GaAs", "family": "amorphous insulators on silicon, germanium and other cubic channels", "design": {"channel": "GaAs", "host": "Al", "guest": "Al", "share": 0.5, "nitrogen": 0.5}, "what": "one periodic stack of amorphous Al₁O₀.₆N₀.₆ and GaAs(001), with two interfaces", "formula": "Al77Ga48As40N51O51", "method": "A stack is periodic, with two abrupt interfaces on GaAs(001), and has no native oxide, interlayer, hydrogen or fixed charge. Both of the channel's faces end in Ga. The insulator has just enough extra anions to take the electrons of the faces' cut bonds. The insulator was melted and quenched between the faces by the learned potential PET-MAD, with every mass set to 25 u, under restraints that keep the channel whole, its back bonds free of anions, the anions apart and the film unpolarised. Then r²SCAN relaxed it for up to about eight steps at one k-point, with the channel's inner planes held, and lined up the two sides by the potentials at their atoms. The insulator's edges are medians over 6 cells of the glass alone, which PET-MAD quenched and r²SCAN relaxed. They are from PBE0 with 1/ε∞ of exact exchange, in one snapshot of PET-MAD's zero-point and 300 K vibrations. The channel's edges are HSE06's at r²SCAN's lattice, with the valence edge raised as spin–orbit coupling raises r²SCAN's. The code is our DFT code, but for the channel's lattice and spin–orbit shift and the glass's ε∞, which are VASP's.", "check_against_measurements": {"summary": "This method failed its check, against internal photoemission from one group on 12 channels and photoemission from seven groups on silicon. Between channels, a change in the insulator's conduction edge over the channel's valence edge was 0.68 eV off (root mean square), where 0.5 was allowed and predicting no change gives 0.70. A change of insulator was 0.69 eV off for electrons, against 0.64, and 0.87 for holes, against 0.92. Without silica, both were about twice as far off as predicting no change. Against internal photoemission, the conduction edges of insulators other than silica lay 0.5 eV too low on silicon, on average, and 0.5 eV too high on germanium. Barriers for holes were 0.7 eV too high on average, and Al₂O₃'s and HfO₂'s on silicon 0.9 to 2.3 eV too high. Nine of the alloy channels weren't compared, SiGe among them. The channel's gap, which the barrier for electrons subtracts, is unchecked, as are the density, the permittivity and the bonds.", "properties": {}}, "caveats": ["The potential feels no long-range field, and it sets where the ions near the interface end up, and so the interface's dipole. Melting eight pairs again in r²SCAN moved their mean barriers by up to 0.7 eV, and the standard errors leave that out.", "A stack has a gap if r²SCAN gives it over 0.3 eV at its one k-point. The others are averaged in, and the mean is unsound if they are the majority.", "By our own rule, a cell is partly crystallised if its cations' strongest Bragg peak is over half a perfect crystal's. Glassy ones have 0.15 to 0.4 of it, and some lie between.", "The hybrid's gaps of these glasses can miss those of real films by about 2 eV either way. Silica's is 9.9 eV against a measured 8.9 (Afanas'ev and Stesmans, 2000)."], "against_photoemission": "This very pair wasn't compared. In the check's Al₂O₃ on GaAs, the insulator's conduction edge over the channel's valence edge is 0.12 eV below one group's measured value, and the barrier for holes is 1.19 eV above what follows from that group's gap of the insulator. Nitrogen moves the valence edge, and this design may miss by another amount.", "this_stack": {"electron_barrier_ev": 0.647, "hole_barrier_ev": 2.821, "r2scan_gap_at_one_k_point_ev": 1.499}, "mean_of_all_stacks": {"electron_barrier_ev": 1.253, "hole_barrier_ev": 2.214, "percent_with_a_gap": 90.0}, "partly_crystallised": false, "strongest_bragg_peak_of_the_cations": 0.12, "mean_atom_of_the_channel_faces": {"bonds_to_insulator_anions": 1.75, "bonds_to_insulator_cations": 0.375, "bonds_along_the_face": 0.125, "share_with_under_four_bonds": 0.188}, "largest_force_left_ev_angstrom": 0.124, "quench_ps": 13.8, "structure_from_learned_potential": {"lattice_angstrom": [[11.336, 0.0, 0.0], [0.0, 11.336, 0.0], [0.0, 0.0, 32.354]], "sites_fractional": [["Ga", 0.0476, 0.9932, 0.4587], ["Ga", 0.2161, 0.2457, 0.4456], ["Ga", 0.0166, 0.4844, 0.4327], ["Ga", 0.2429, 0.7143, 0.4367], ["Ga", 0.5211, 0.0323, 0.4386], ["Ga", 0.771, 0.2401, 0.4332], ["Ga", 0.5407, 0.5376, 0.4408], ["Ga", 0.7496, 0.7529, 0.4218], ["As", 0.1316, 0.3622, 0.3903], ["As", 0.3673, 0.1317, 0.3996], ["As", 0.1322, 0.8728, 0.4], ["As", 0.3871, 0.6176, 0.3935], ["As", 0.6313, 0.3752, 0.3997], ["As", 0.8939, 0.1037, 0.3977], ["As", 0.622, 0.8937, 0.3902], ["As", 0.8851, 0.6159, 0.3917], ["Ga", 0.9951, 0.2412, 0.3497], ["Ga", 0.253, 0.9985, 0.3526], ["Ga", 0.0057, 0.7542, 0.3512], ["Ga", 0.255, 0.5012, 0.3495], ["Ga", 0.4969, 0.2495, 0.3526], ["Ga", 0.7558, 0.0078, 0.3487], ["Ga", 0.4997, 0.7545, 0.3498], ["Ga", 0.7509, 0.4971, 0.35], ["As", 0.125, 0.125, 0.3066], ["As", 0.375, 0.375, 0.3066], ["As", 0.125, 0.625, 0.3066], ["As", 0.375, 0.875, 0.3066], ["As", 0.625, 0.125, 0.3066], ["As", 0.875, 0.375, 0.3066], ["As", 0.625, 0.625, 0.3066], ["As", 0.875, 0.875, 0.3066], ["Ga", 0.0, 0.0, 0.2628], ["Ga", 0.25, 0.25, 0.2628], ["Ga", 0.0, 0.5, 0.2628], ["Ga", 0.25, 0.75, 0.2628], ["Ga", 0.5, 0.0, 0.2628], ["Ga", 0.75, 0.25, 0.2628], ["Ga", 0.5, 0.5, 0.2628], ["Ga", 0.75, 0.75, 0.2628], ["As", 0.125, 0.375, 0.219], ["As", 0.375, 0.125, 0.219], ["As", 0.125, 0.875, 0.219], ["As", 0.375, 0.625, 0.219], ["As", 0.625, 0.375, 0.219], ["As", 0.875, 0.125, 0.219], ["As", 0.625, 0.875, 0.219], ["As", 0.875, 0.625, 0.219], ["Ga", 0.0, 0.25, 0.1752], ["Ga", 0.25, 0.0, 0.1752], ["Ga", 0.0, 0.75, 0.1752], ["Ga", 0.25, 0.5, 0.1752], ["Ga", 0.5, 0.25, 0.1752], ["Ga", 0.75, 0.0, 0.1752], ["Ga", 0.5, 0.75, 0.1752], ["Ga", 0.75, 0.5, 0.1752], ["As", 0.125, 0.125, 0.1314], ["As", 0.375, 0.375, 0.1314], ["As", 0.125, 0.625, 0.1314], ["As", 0.375, 0.875, 0.1314], ["As", 0.625, 0.125, 0.1314], ["As", 0.875, 0.375, 0.1314], ["As", 0.625, 0.625, 0.1314], ["As", 0.875, 0.875, 0.1314], ["Ga", 0.0014, 0.0039, 0.0836], ["Ga", 0.2408, 0.258, 0.0877], ["Ga", 0.997, 0.5058, 0.0871], ["Ga", 0.238, 0.7677, 0.0853], ["Ga", 0.4913, 0.0092, 0.089], ["Ga", 0.7469, 0.2524, 0.0874], ["Ga", 0.4929, 0.5124, 0.0888], ["Ga", 0.7445, 0.7578, 0.0887], ["As", 0.1158, 0.3779, 0.0405], ["As", 0.3811, 0.1509, 0.0472], ["As", 0.135, 0.904, 0.033], ["As", 0.3709, 0.6459, 0.0425], ["As", 0.6218, 0.3931, 0.0479], ["As", 0.867, 0.1278, 0.0406], ["As", 0.6166, 0.886, 0.0459], ["As", 0.8811, 0.6549, 0.0441], ["Ga", 0.9586, 0.2731, 0.995], ["Ga", 0.2993, 0.0538, 0.9888], ["Ga", 0.0122, 0.7646, 0.9923], ["Ga", 0.2136, 0.5473, 0.0075], ["Ga", 0.4996, 0.2826, 0.0005], ["Ga", 0.6964, 0.0406, 0.0023], ["Ga", 0.4737, 0.7967, 0.0003], ["Ga", 0.7795, 0.4926, 0.0151], ["N", 0.0931, 0.6772, 0.8818], ["O", 0.605, 0.4709, 0.5821], ["Al", 0.0043, 0.4574, 0.6823], ["Al", 0.7825, 0.4425, 0.9256], ["Al", 0.3926, 0.2301, 0.9195], ["Al", 0.2985, 0.869, 0.6657], ["O", 0.4043, 0.772, 0.7693], ["N", 0.8776, 0.4158, 0.9765], ["Al", 0.6226, 0.4639, 0.5297], ["Al", 0.7645, 0.1492, 0.7908], ["Al", 0.9132, 0.7942, 0.5129], ["O", 0.8352, 0.3902, 0.6147], ["O", 0.9217, 0.8071, 0.9415], ["Al", 0.432, 0.0691, 0.6759], ["N", 0.537, 0.6813, 0.8696], ["N", 0.0076, 0.0257, 0.6152], ["N", 0.6268, 0.1712, 0.8198], ["Al", 0.3738, 0.3835, 0.8347], ["Al", 0.9289, 0.6997, 0.8977], ["Al", 0.7236, 0.3468, 0.7192], ["Al", 0.3129, 0.9992, 0.5842], ["Al", 0.8697, 0.9594, 0.7394], ["N", 0.3032, 0.2688, 0.4967], ["O", 0.2392, 0.8312, 0.9189], ["N", 0.8111, 0.7991, 0.8679], ["Al", 0.5661, 0.312, 0.7961], ["Al", 0.6376, 0.8839, 0.6749], ["O", 0.7865, 0.7629, 0.5481], ["Al", 0.0643, 0.0529, 0.8519], ["N", 0.0447, 0.8853, 0.5039], ["O", 0.8221, 0.0029, 0.7918], ["N", 0.9596, 0.7425, 0.6072], ["N", 0.4562, 0.9564, 0.8822], ["O", 0.0081, 0.2105, 0.9437], ["Al", 0.6099, 0.9896, 0.6005], ["Al", 0.0651, 0.8229, 0.7807], ["Al", 0.4891, 0.3369, 0.6785], ["Al", 0.1647, 0.8213, 0.867], ["Al", 0.49, 0.7865, 0.5986], ["O", 0.4156, 0.6664, 0.5693], ["O", 0.539, 0.7821, 0.5119], ["Al", 0.1224, 0.0595, 0.753], ["Al", 0.9112, 0.1858, 0.9003], ["Al", 0.2045, 0.866, 0.52], ["N", 0.1138, 0.3324, 0.6729], ["N", 0.9527, 0.2149, 0.5617], ["Al", 0.0725, 0.8761, 0.6127], ["O", 0.3743, 0.3101, 0.6437], ["O", 0.1694, 0.5967, 0.5592], ["Al", 0.8983, 0.6658, 0.7357], ["Al", 0.6624, 0.1575, 0.9335], ["N", 0.8811, 0.3632, 0.7054], ["Al", 0.311, 0.5502, 0.5793], ["Al", 0.3769, 0.6151, 0.668], ["N", 0.6958, 0.99, 0.9376], ["Al", 0.6901, 0.7087, 0.5016], ["Al", 0.6602, 0.1616, 0.5181], ["O", 0.887, 0.2464, 0.7947], ["O", 0.1928, 0.9819, 0.8671], ["O", 0.3611, 0.4156, 0.5568], ["Al", 0.6952, 0.4584, 0.6234], ["N", 0.3058, 0.3212, 0.8813], ["Al", 0.8278, 0.9153, 0.9147], ["Al", 0.3019, 0.9765, 0.9069], ["O", 0.7976, 0.2067, 0.4904], ["Al", 0.0628, 0.5071, 0.8791], ["Al", 0.5263, 0.0248, 0.8276], ["O", 0.3011, 0.7778, 0.8403], ["O", 0.8961, 0.5707, 0.7822], ["O", 0.4202, 0.9388, 0.9696], ["Al", 0.258, 0.2963, 0.5551], ["N", 0.1403, 0.674, 0.7794], ["O", 0.8033, 0.7971, 0.4739], ["Al", 0.3795, 0.5158, 0.7404], ["O", 0.0287, 0.5306, 0.6311], ["N", 0.2363, 0.1345, 0.567], ["Al", 0.3405, 0.9154, 0.7589], ["Al", 0.3898, 0.1709, 0.7552], ["N", 0.6177, 0.1757, 0.9854], ["O", 0.072, 0.3129, 0.7582], ["N", 0.1052, 0.6318, 0.9721], ["O", 0.2413, 0.1546, 0.7357], ["Al", 0.8579, 0.1078, 0.5925], ["O", 0.9512, 0.4777, 0.5584], ["N", 0.738, 0.5505, 0.508], ["N", 0.354, 0.5907, 0.9288], ["O", 0.0495, 0.2144, 0.8692], ["N", 0.6418, 0.6452, 0.7969], ["N", 0.6567, 0.3513, 0.6679], ["N", 0.8127, 0.136, 0.6483], ["O", 0.7597, 0.5936, 0.7227], ["Al", 0.6301, 0.2787, 0.8686], ["Al", 0.0201, 0.6009, 0.58], ["O", 0.2914, 0.5325, 0.6326], ["Al", 0.4259, 0.6708, 0.5131], ["Al", 0.6873, 0.1097, 0.687], ["Al", 0.9822, 0.3605, 0.5925], ["O", 0.9843, 0.6492, 0.516], ["Al", 0.4755, 0.9378, 0.5179], ["N", 0.3971, 0.3392, 0.961], ["Al", 0.5294, 0.5625, 0.8298], ["Al", 0.0422, 0.2795, 0.814], ["O", 0.201, 0.8793, 0.5774], ["O", 0.4116, 0.0373, 0.7863], ["N", 0.4954, 0.5299, 0.6958], ["Al", 0.7819, 0.737, 0.603], ["Al", 0.0932, 0.1701, 0.5947], ["N", 0.0267, 0.2528, 0.648], ["Al", 0.6365, 0.6192, 0.69], ["O", 0.1346, 0.5797, 0.4553], ["N", 0.095, 0.1494, 0.4782], ["Al", 0.6706, 0.7512, 0.843], ["O", 0.6281, 0.6723, 0.448], ["N", 0.1508, 0.7955, 0.6639], ["N", 0.3822, 0.5358, 0.8], ["O", 0.3047, 0.3922, 0.7247], ["N", 0.9289, 0.8153, 0.7498], ["Al", 0.036, 0.6791, 0.6537], ["N", 0.9792, 0.0845, 0.7228], ["O", 0.6018, 0.7679, 0.7116], ["N", 0.9106, 0.5386, 0.9062], ["N", 0.0753, 0.4327, 0.8299], ["O", 0.0879, 0.1197, 0.8028], ["Al", 0.5649, 0.771, 0.7683], ["N", 0.6526, 0.8295, 0.6188], ["N", 0.181, 0.9083, 0.7558], ["O", 0.4051, 0.7593, 0.6458], ["O", 0.0307, 0.8829, 0.8302], ["O", 0.7192, 0.6112, 0.6404], ["Al", 0.9374, 0.2447, 0.7405], ["Al", 0.7418, 0.5418, 0.7746], ["Al", 0.8872, 0.5124, 0.5117], ["Al", 0.5423, 0.919, 0.9317], ["O", 0.3168, 0.0083, 0.64], ["O", 0.7401, 0.1893, 0.7352], ["N", 0.0207, 0.6087, 0.7049], ["O", 0.668, 0.4016, 0.7663], ["Al", 0.3074, 0.4369, 0.9278], ["N", 0.5497, 0.4039, 0.8435], ["Al", 0.1414, 0.6312, 0.5062], ["Al", 0.1514, 0.2599, 0.9125], ["Al", 0.5226, 0.6208, 0.9236], ["N", 0.1323, 0.4241, 0.9258], ["N", 0.486, 0.192, 0.7106], ["Al", 0.0077, 0.5013, 0.9536], ["Al", 0.8751, 0.9218, 0.8363], ["N", 0.4687, 0.9391, 0.5756], ["O", 0.6478, 0.5209, 0.9317], ["N", 0.5724, 0.0481, 0.492], ["N", 0.5761, 0.0286, 0.6548], ["Al", 0.4298, 0.3669, 0.509], ["Al", 0.2971, 0.6774, 0.7983], ["Al", 0.8319, 0.293, 0.6556], ["Al", 0.243, 0.1135, 0.51], ["N", 0.4821, 0.5188, 0.4958], ["Al", 0.4512, 0.8135, 0.8542], ["N", 0.3178, 0.9727, 0.505], ["N", 0.1475, 0.3473, 0.5891], ["Al", 0.1876, 0.2982, 0.7227], ["Al", 0.1537, 0.7064, 0.72], ["O", 0.3844, 0.9389, 0.7069], ["O", 0.5487, 0.764, 0.9492], ["O", 0.7092, 0.0842, 0.5678], ["O", 0.5379, 0.1927, 0.9012], ["Al", 0.9698, 0.1017, 0.6653], ["Al", 0.2144, 0.6763, 0.9274], ["Al", 0.9571, 0.2373, 0.5044], ["N", 0.5808, 0.8724, 0.8149], ["N", 0.9095, 0.0296, 0.8797], ["Al", 0.2373, 0.3771, 0.6366], ["O", 0.2921, 0.6345, 0.7139], ["O", 0.5798, 0.3058, 0.5177], ["N", 0.2717, 0.119, 0.9343], ["N", 0.7657, 0.2722, 0.9032], ["N", 0.273, 0.7241, 0.4964], ["Al", 0.0468, 0.5477, 0.7948], ["O", 0.4115, 0.2852, 0.7916], ["O", 0.7432, 0.9639, 0.7064], ["O", 0.9532, 0.3948, 0.4803]]}, "structure_after_r2scan": {"lattice_angstrom": [[11.336, 0.0, 0.0], [0.0, 11.336, 0.0], [0.0, 0.0, 32.354]], "sites_fractional": [["Ga", 0.0419, 0.9779, 0.4575], ["Ga", 0.2164, 0.2272, 0.4442], ["Ga", 0.0102, 0.4697, 0.4319], ["Ga", 0.2389, 0.7006, 0.4367], ["Ga", 0.5625, 0.0553, 0.4399], ["Ga", 0.7303, 0.1921, 0.4327], ["Ga", 0.5412, 0.5208, 0.4398], ["Ga", 0.7443, 0.743, 0.4214], ["As", 0.1326, 0.3536, 0.3902], ["As", 0.3747, 0.1212, 0.4014], ["As", 0.1354, 0.8642, 0.4], ["As", 0.3867, 0.6113, 0.3937], ["As", 0.6384, 0.3694, 0.398], ["As", 0.8943, 0.0987, 0.3974], ["As", 0.6218, 0.8884, 0.3912], ["As", 0.8849, 0.61, 0.3917], ["Ga", 0.9921, 0.2366, 0.3505], ["Ga", 0.2558, 0.9993, 0.3537], ["Ga", 0.0043, 0.7517, 0.3517], ["Ga", 0.2527, 0.4977, 0.35], ["Ga", 0.4954, 0.2508, 0.3544], ["Ga", 0.7553, 0.003, 0.3496], ["Ga", 0.4997, 0.7531, 0.3507], ["Ga", 0.7478, 0.4949, 0.35], ["As", 0.125, 0.125, 0.3066], ["As", 0.375, 0.375, 0.3066], ["As", 0.125, 0.625, 0.3066], ["As", 0.375, 0.875, 0.3066], ["As", 0.625, 0.125, 0.3066], ["As", 0.875, 0.375, 0.3066], ["As", 0.625, 0.625, 0.3066], ["As", 0.875, 0.875, 0.3066], ["Ga", 0.0, 0.0, 0.2628], ["Ga", 0.25, 0.25, 0.2628], ["Ga", 0.0, 0.5, 0.2628], ["Ga", 0.25, 0.75, 0.2628], ["Ga", 0.5, 0.0, 0.2628], ["Ga", 0.75, 0.25, 0.2628], ["Ga", 0.5, 0.5, 0.2628], ["Ga", 0.75, 0.75, 0.2628], ["As", 0.125, 0.375, 0.219], ["As", 0.375, 0.125, 0.219], ["As", 0.125, 0.875, 0.219], ["As", 0.375, 0.625, 0.219], ["As", 0.625, 0.375, 0.219], ["As", 0.875, 0.125, 0.219], ["As", 0.625, 0.875, 0.219], ["As", 0.875, 0.625, 0.219], ["Ga", 0.0, 0.25, 0.1752], ["Ga", 0.25, 0.0, 0.1752], ["Ga", 0.0, 0.75, 0.1752], ["Ga", 0.25, 0.5, 0.1752], ["Ga", 0.5, 0.25, 0.1752], ["Ga", 0.75, 0.0, 0.1752], ["Ga", 0.5, 0.75, 0.1752], ["Ga", 0.75, 0.5, 0.1752], ["As", 0.125, 0.125, 0.1314], ["As", 0.375, 0.375, 0.1314], ["As", 0.125, 0.625, 0.1314], ["As", 0.375, 0.875, 0.1314], ["As", 0.625, 0.125, 0.1314], ["As", 0.875, 0.375, 0.1314], ["As", 0.625, 0.625, 0.1314], ["As", 0.875, 0.875, 0.1314], ["Ga", 0.0036, 0.0003, 0.0839], ["Ga", 0.2436, 0.2538, 0.0875], ["Ga", 0.999, 0.502, 0.0863], ["Ga", 0.2393, 0.7641, 0.0856], ["Ga", 0.4935, 0.0054, 0.0892], ["Ga", 0.7478, 0.2505, 0.0875], ["Ga", 0.4952, 0.5086, 0.0891], ["Ga", 0.7476, 0.7534, 0.089], ["As", 0.1175, 0.3705, 0.0396], ["As", 0.3799, 0.1409, 0.0466], ["As", 0.1341, 0.8946, 0.0319], ["As", 0.3699, 0.6382, 0.0434], ["As", 0.619, 0.3856, 0.0473], ["As", 0.8661, 0.1199, 0.0414], ["As", 0.6166, 0.8763, 0.0467], ["As", 0.8782, 0.6448, 0.0431], ["Ga", 0.9588, 0.2612, 0.9954], ["Ga", 0.296, 0.0352, 0.9895], ["Ga", 0.0112, 0.7485, 0.9926], ["Ga", 0.2223, 0.5345, 0.0049], ["Ga", 0.4996, 0.2683, 0.0003], ["Ga", 0.6965, 0.0279, 0.0035], ["Ga", 0.4746, 0.7838, 0.0015], ["Ga", 0.7727, 0.485, 0.0121], ["N", 0.0926, 0.6574, 0.8827], ["O", 0.6072, 0.4469, 0.5815], ["Al", 0.0011, 0.4344, 0.6816], ["Al", 0.7826, 0.4224, 0.9259], ["Al", 0.3915, 0.2109, 0.9195], ["Al", 0.2958, 0.8463, 0.6638], ["O", 0.4014, 0.7476, 0.7695], ["N", 0.876, 0.4016, 0.9767], ["Al", 0.6202, 0.4428, 0.5287], ["Al", 0.7607, 0.1233, 0.7902], ["Al", 0.9088, 0.7763, 0.5125], ["O", 0.8362, 0.3641, 0.6158], ["O", 0.9204, 0.7883, 0.9415], ["Al", 0.4298, 0.0455, 0.6748], ["N", 0.5347, 0.6565, 0.8709], ["N", 0.0067, 0.0017, 0.6147], ["N", 0.6239, 0.1461, 0.8198], ["Al", 0.372, 0.36, 0.8341], ["Al", 0.928, 0.6803, 0.8979], ["Al", 0.7194, 0.3188, 0.7172], ["Al", 0.3099, 0.9753, 0.5806], ["Al", 0.8679, 0.9323, 0.7395], ["N", 0.2987, 0.25, 0.497], ["O", 0.2371, 0.8131, 0.9195], ["N", 0.8082, 0.7778, 0.8685], ["Al", 0.5633, 0.2864, 0.7953], ["Al", 0.634, 0.8574, 0.6748], ["O", 0.784, 0.743, 0.5484], ["Al", 0.0616, 0.0311, 0.8523], ["N", 0.0396, 0.8679, 0.5032], ["O", 0.8197, 0.9778, 0.7918], ["N", 0.9555, 0.72, 0.6081], ["N", 0.4541, 0.9339, 0.8824], ["O", 0.0057, 0.1933, 0.9442], ["Al", 0.6071, 0.9641, 0.6002], ["Al", 0.0627, 0.7964, 0.7814], ["Al", 0.4863, 0.3101, 0.6772], ["Al", 0.1637, 0.8008, 0.8672], ["Al", 0.4865, 0.7618, 0.5979], ["O", 0.4115, 0.6421, 0.5692], ["O", 0.5352, 0.7589, 0.5125], ["Al", 0.1192, 0.0343, 0.7539], ["Al", 0.9098, 0.1649, 0.9008], ["Al", 0.1975, 0.8454, 0.5201], ["N", 0.1109, 0.3087, 0.6733], ["N", 0.9508, 0.1909, 0.5611], ["Al", 0.0691, 0.8515, 0.6123], ["O", 0.3685, 0.2864, 0.6437], ["O", 0.1644, 0.5727, 0.5586], ["Al", 0.8945, 0.6405, 0.7356], ["Al", 0.6618, 0.1394, 0.934], ["N", 0.878, 0.3386, 0.7057], ["Al", 0.3055, 0.5281, 0.579], ["Al", 0.3726, 0.5909, 0.6678], ["N", 0.6945, 0.972, 0.9382], ["Al", 0.6858, 0.6902, 0.5008], ["Al", 0.6598, 0.1411, 0.5194], ["O", 0.8823, 0.2212, 0.7947], ["O", 0.1908, 0.9612, 0.8671], ["O", 0.3563, 0.3943, 0.5569], ["Al", 0.6945, 0.4306, 0.6234], ["N", 0.3039, 0.3016, 0.8815], ["Al", 0.8254, 0.8953, 0.9149], ["Al", 0.2998, 0.9576, 0.9069], ["O", 0.795, 0.1862, 0.4917], ["Al", 0.0609, 0.4871, 0.8791], ["Al", 0.5232, 0.9996, 0.8272], ["O", 0.2993, 0.7532, 0.8409], ["O", 0.8927, 0.5432, 0.7816], ["O", 0.4211, 0.9236, 0.971], ["Al", 0.253, 0.2753, 0.5544], ["N", 0.1377, 0.6481, 0.7793], ["O", 0.7991, 0.7796, 0.4742], ["Al", 0.3761, 0.4937, 0.7404], ["O", 0.0256, 0.5085, 0.6309], ["N", 0.2325, 0.1149, 0.567], ["Al", 0.3381, 0.8903, 0.758], ["Al", 0.3847, 0.1466, 0.7549], ["N", 0.6185, 0.1613, 0.9857], ["O", 0.0667, 0.2892, 0.7586], ["N", 0.1039, 0.6165, 0.9727], ["O", 0.235, 0.132, 0.7369], ["Al", 0.8577, 0.0828, 0.5919], ["O", 0.9418, 0.4579, 0.5583], ["N", 0.7336, 0.5326, 0.5074], ["N", 0.3496, 0.5721, 0.9329], ["O", 0.0473, 0.1928, 0.8696], ["N", 0.6399, 0.6198, 0.7977], ["N", 0.6507, 0.3265, 0.667], ["N", 0.816, 0.1099, 0.6485], ["O", 0.7555, 0.5709, 0.7226], ["Al", 0.6288, 0.2547, 0.8679], ["Al", 0.0143, 0.5802, 0.5787], ["O", 0.2864, 0.5088, 0.6325], ["Al", 0.422, 0.6488, 0.5126], ["Al", 0.6938, 0.0801, 0.6852], ["Al", 0.9775, 0.3375, 0.5893], ["O", 0.9812, 0.6312, 0.5174], ["Al", 0.4736, 0.9159, 0.5177], ["N", 0.3973, 0.3214, 0.9602], ["Al", 0.5272, 0.5384, 0.8302], ["Al", 0.0373, 0.2567, 0.8142], ["O", 0.1952, 0.8537, 0.5777], ["O", 0.4093, 0.0121, 0.7857], ["N", 0.4908, 0.5058, 0.6962], ["Al", 0.7779, 0.7128, 0.6026], ["Al", 0.0908, 0.1478, 0.5938], ["N", 0.0246, 0.2271, 0.6494], ["Al", 0.6325, 0.5937, 0.6893], ["O", 0.1272, 0.5689, 0.4542], ["N", 0.0934, 0.1319, 0.4777], ["Al", 0.6683, 0.7268, 0.8434], ["O", 0.6255, 0.6578, 0.4474], ["N", 0.1473, 0.7716, 0.6643], ["N", 0.3802, 0.5125, 0.8006], ["O", 0.2944, 0.3732, 0.7277], ["N", 0.9261, 0.7888, 0.7512], ["Al", 0.0332, 0.6545, 0.6533], ["N", 0.9768, 0.0577, 0.7234], ["O", 0.5983, 0.7426, 0.712], ["N", 0.9094, 0.5191, 0.906], ["N", 0.0703, 0.4101, 0.8304], ["O", 0.0832, 0.0966, 0.8033], ["Al", 0.562, 0.7452, 0.7685], ["N", 0.6486, 0.8036, 0.6194], ["N", 0.178, 0.883, 0.7566], ["O", 0.4017, 0.7342, 0.6455], ["O", 0.0289, 0.8591, 0.8308], ["O", 0.7165, 0.5847, 0.6405], ["Al", 0.9333, 0.2191, 0.7405], ["Al", 0.738, 0.5157, 0.7738], ["Al", 0.8828, 0.4934, 0.5107], ["Al", 0.5409, 0.9011, 0.9322], ["O", 0.3154, 0.9853, 0.6383], ["O", 0.7373, 0.1615, 0.7344], ["N", 0.0185, 0.585, 0.705], ["O", 0.6654, 0.3748, 0.765], ["Al", 0.3056, 0.4172, 0.9277], ["N", 0.5486, 0.3791, 0.8428], ["Al", 0.1376, 0.6118, 0.5057], ["Al", 0.1492, 0.2413, 0.9125], ["Al", 0.5212, 0.6015, 0.9257], ["N", 0.1305, 0.4055, 0.9261], ["N", 0.4763, 0.1702, 0.7101], ["Al", 0.0075, 0.485, 0.9541], ["Al", 0.8734, 0.8984, 0.8365], ["N", 0.4665, 0.9135, 0.5762], ["O", 0.6491, 0.5035, 0.935], ["N", 0.5698, 0.0269, 0.4967], ["N", 0.5763, 0.0042, 0.6555], ["Al", 0.427, 0.3462, 0.5088], ["Al", 0.2941, 0.6539, 0.7985], ["Al", 0.8451, 0.2645, 0.6555], ["Al", 0.2387, 0.0941, 0.5096], ["N", 0.4789, 0.4981, 0.4951], ["Al", 0.4493, 0.7894, 0.8549], ["N", 0.313, 0.9526, 0.5105], ["N", 0.142, 0.3239, 0.5893], ["Al", 0.1832, 0.2755, 0.7232], ["Al", 0.1512, 0.6846, 0.7193], ["O", 0.3793, 0.9154, 0.7061], ["O", 0.5466, 0.7464, 0.9502], ["O", 0.7093, 0.0606, 0.57], ["O", 0.5369, 0.1721, 0.9016], ["Al", 0.9714, 0.0726, 0.6653], ["Al", 0.2105, 0.6592, 0.9282], ["Al", 0.9514, 0.2164, 0.5023], ["N", 0.5771, 0.8462, 0.8155], ["N", 0.9079, 0.0081, 0.8798], ["Al", 0.2326, 0.3536, 0.636], ["O", 0.2885, 0.6116, 0.7137], ["O", 0.5763, 0.2858, 0.5181], ["N", 0.27, 0.1003, 0.9345], ["N", 0.7645, 0.2525, 0.9031], ["N", 0.2692, 0.705, 0.4968], ["Al", 0.0441, 0.5198, 0.7929], ["O", 0.4088, 0.2593, 0.792], ["O", 0.7445, 0.9343, 0.7056], ["O", 0.9548, 0.3797, 0.4803]]}, "definitions": "The barrier for holes is the channel's valence edge less the insulator's, and that for electrons is the insulator's conduction edge less the channel's. By our own rule, the glass's valence edge passes over one filled level for every 20 anions, which in oxides usually puts it 0.2 to 0.7 eV under the highest, and with nitrogen can put it further. Its conduction edge passes over up to as many empty levels that are spread over fewer than ten atoms.", "run_times": ["r²SCAN and HSE06 on the channel's crystal in our DFT code (8 atoms): 46 s on 16 vCPUs (Intel Xeon).", "melt, quench and vibrations of the glass with PET-MAD, 6 runs (132 atoms): 2,852 to 2,933 s each on 4 vCPUs (AMD EPYC).", "r²SCAN relaxation of the glass in our DFT code, 6 runs (132 atoms): 133 to 817 s each on 16 vCPUs (AMD EPYC, Intel Xeon).", "levels of the glass in our DFT code, once with HSE06 and twice with dielectric-dependent PBE0, 6 runs (132 atoms): 118 to 254 s each on 16 vCPUs (AMD EPYC, Intel Xeon).", "melt and quench of the insulator on the channel with PET-MAD, 10 runs (267 atoms): 627 to 1,463 s each on 16 vCPUs (AMD EPYC, Intel Xeon).", "r²SCAN relaxation of the stack in our DFT code, 10 runs (267 atoms): 182 to 587 s each on 16 vCPUs (AMD EPYC, Intel Xeon)."]}